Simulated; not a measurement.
{"formula": "La5CoBi2", "space_group": "Pbam", "property": "magnetic ground state among collinear orders", "method": {"name": "r²SCAN+rVV10", "program": "dft", "known_error": "On metals of V to Ni other than oxides and halides in our tests, it told rightly whether a magnet has a net moment or is an antiferromagnet in 82 of 96, made strong magnets' net moments 14% too large on average, and gave moments to 13 of 22 that have no magnetic order. Its competing phases and elements may have used any of our builds. Put on one zero, their energies agreed within 0.13 meV per atom in nine of ten, but about one magnetic run in fifty ended in another state."}, "notes": ["The values leave out spin–orbit coupling."], "values": {"magnetic_order": "none", "kind_of_order_is_decided_in_this_method": true, "net_moment_μB_per_formula_unit": 0.0}, "structure": {"cell": {"a": 8.36, "b": 12.666, "c": 4.77}, "sites": [["La", "2a", 0, 0, 0], ["La", "4g", 0.1059, 0.3175, 0], ["La", "4h", 0.2029, 0.5568, 0.5], ["Co", "2c", 0, 0.5, 0], ["Bi", "4h", 0.095, 0.8221, 0.5]], "relaxed_in": "r²SCAN+rVV10", "starting_structure": "a calculated one from the Alexandria database"}, "ground_state": {"method": "r²SCAN+rVV10", "program": "dft", "energy_above_hull_meV_per_atom": 0}, "notes_on_the_results": {"notes": ["No lower state came from starting with parallel or opposed spins. The first, coarse run had moments, which died in the relaxation."]}}